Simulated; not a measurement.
{"formula": "Mn2Te3O8", "space_group": "C2/c", "property": "orbital make-up of the electronic states", "method": {"name": "r²SCAN+U (U = 1.7 eV on Mn), with Löwdin's projections of the states", "program": "our DFT code", "known_error": "In our tests on eleven compounds of Cr to Ni, VASP's U, which acts on other orbitals than our DFT code's, gave the d states 1 to 9 points more of the valence edge, in one made the lowest empty state another band's, and moved the d states' centre up by up to 0.4 eV and the anion's p down by up to 0.6 in the five where those were compared, while another choice of orbitals often changes a share by 10 to 60% of itself."}, "notes": ["Our DFT code projects the states on free atoms' orbitals, made orthogonal by Löwdin's method, and our own script averages over energy, so counts and shares are approximate.", "A shell's centre is the mean energy of the middle 80% of its filled states, over all its element's atoms, and its marks are the means around their 10% and 90% points. Its count includes its share of the bonds, so a formally empty shell has one too.", "What a shell has below the lowest energy that is counted, as in the 2s bands of N, O and F, is left out, so its count can be short.", "Energies are from the valence-band top, and states are counted down to −12 eV, or −17 for Te 5s. A shell may have gaps between its marks, so its centre is a mean and needn't be a level. Weight in a distant band can pull a mark far out, and the centre too.", "The U lowers the filled states of the shell that it acts on and raises the empty ones, so these figures depend on its size.", "The shares of the highest filled and the lowest empty state are means over any states that are degenerate with them. Those within 0.3 eV can differ, since a flatter band nearby can outweigh that state.", "The rest of the states lies in shells that aren't named, such as most elements' outer s, or in no orbital, as between the atoms. Most metals' empty p shells aren't projected on, so their neighbours' counts and shares take in part of that weight.", "These states are calculated without spin–orbit coupling, which would split Te 5p.", "The remaining notes are on the crystal's structure and ground state.", "In our tests on oxides, the gap in r²SCAN with a U missed measured ones by 0.5 eV on average, and was about as often too wide as too narrow.", "r²SCAN+U can choose the wrong magnetic order, or give one to a crystal that really has none."], "structure": {"cell": {"a": 12.933, "b": 5.411, "c": 11.917, "beta": 97.97}, "sites": [["Mn", "8f", 0.2294, 0.1991, 0.3511], ["Te", "4e", 0, 0.8606, 0.25], ["Te", "8f", 0.1378, 0.1878, 0.0573], ["O", "8f", 0.0762, 0.0756, 0.3528], ["O", "8f", 0.1157, 0.113, 0.6416], ["O", "8f", 0.1967, 0.3598, 0.1874], ["O", "8f", 0.239, 0.4848, 0.9722]], "relaxed_in": "r²SCAN+U (U = 1.7 eV on Mn)", "starting_structure": "a calculated one from the Materials Project"}, "values": {"filled_shells": {"Mn 3d": {"electrons_per_atom": 5.2, "centre_eV": -2.16, "lower_mark_eV": -4.7, "upper_mark_eV": -0.3}, "Te 5s": {"electrons_per_atom": 1.4, "centre_eV": -9.19, "lower_mark_eV": -11.5, "upper_mark_eV": -2.1}, "Te 5p": {"electrons_per_atom": 1.9, "centre_eV": -5.07, "lower_mark_eV": -7.2, "upper_mark_eV": -1.9}, "O 2p": {"electrons_per_atom": 5.1, "centre_eV": -3.73, "lower_mark_eV": -6.9, "upper_mark_eV": -1.5}}, "shares_within_0.3_eV_of_the_valence_band_top_percent": {"Mn 3d": 52, "O 2p": 40, "Te 5p": 3, "Te 5s": 1, "the rest": 4}, "shares_within_0.3_eV_of_the_conduction_band_bottom_percent": {"Te 5p": 56, "O 2p": 19, "Mn 3d": 2, "Te 5s": 2, "the rest": 20}, "shares_of_the_highest_filled_state_percent": {"Mn 3d": 52, "O 2p": 42, "Te 5p": 2, "the rest": 4}, "shares_of_the_lowest_empty_state_percent": {"Te 5p": 56, "O 2p": 18, "Te 5s": 3, "Mn 3d": 2, "the rest": 21}}, "ground_state": {"method": "r²SCAN+U", "program": "our DFT code", "energy_above_hull_meV_per_atom": 0, "magnetic_order": "antiferromagnetic"}, "run_times": {"this_property": ["Our DFT code, r²SCAN+U single point with density of states (52 atoms, 45 k-points, 250-point k-mesh for the density of states, spin-polarised): 6.4 min on 16 vCPUs (AMD EPYC)."]}}